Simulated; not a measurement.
{"formula": "Ag3HfBr2F6", "space_group": "C2/m", "property": "magnetic ordering temperature, exchange couplings and magnons", "method": {"name": "r²SCAN linear response, with a classical Monte Carlo", "program": "The DFT code and UppASD 6.0.2"}, "notes": ["These values belong to the calculated collinear order, which may well not be the real one, and another order would have others.", "The spins are turned slightly, with all the electrons free to relax, and the energy is mapped on E = −Σ J e·e over pairs of unit vectors, so a positive J favours parallel spins.", "The Curie–Weiss temperature is much rougher than an ordering temperature, and can have the wrong sign where couplings compete.", "A coupling's neighbours are the number of such pairs that an atom of its first site has, on average.", "An element's sites are numbered as they come in the structure.", "The values leave out spin–orbit coupling.", "The remaining notes are on the crystal's structure and ground state.", "Without a U, r²SCAN can turn an insulating oxide or halide with moments into a metal.", "r²SCAN can give a metal moments that are too large, or that the real one lacks, and can choose the wrong order."], "caution": "Some of these results are doubtful; see the notes after them.", "values": {"curie_temperature_K": 27, "mean_field_temperature_K": 33, "curie_weiss_temperature_K": 33, "model_keeps_the_order": true, "magnon_bandwidth_meV": 32, "spin_wave_stiffness_meV_Å2": 168, "exchange_stiffness_pJ_per_m": 0.27, "mean_spins_with_what_they_induce_μB": {"Ag1": 0.88}, "chief_couplings": [{"pair": "Ag1–Ag1", "distance_Å": 4.92, "neighbours": 2, "J_meV": 0.32}, {"pair": "Ag1–Ag1", "distance_Å": 6.68, "neighbours": 2, "J_meV": -0.29}, {"pair": "Ag1–Ag1", "distance_Å": 7.48, "neighbours": 4, "J_meV": 0.48}, {"pair": "Ag1–Ag1", "distance_Å": 8.3, "neighbours": 4, "J_meV": 0.45}, {"pair": "Ag1–Ag1", "distance_Å": 9.05, "neighbours": 4, "J_meV": 1.07}, {"pair": "Ag1–Ag1", "distance_Å": 9.83, "neighbours": 2, "J_meV": -0.12}, {"pair": "Ag1–Ag1", "distance_Å": 12.5, "neighbours": 4, "J_meV": 0.12}]}, "structure": {"cell": {"a": 13.389, "b": 6.684, "c": 4.916, "beta": 88.42}, "sites": [["Ag", "2a", 0, 0, 0], ["Ag", "4f", 0.25, 0.25, 0.5], ["Hf", "2d", 0, 0.5, 0.5], ["Br", "4i", 0.1866, 0, 0.1432], ["F", "4i", 0.3684, 0, 0.7035], ["F", "8j", 0.057, 0.2826, 0.7316]], "relaxed_in": "r²SCAN", "starting_structure": "a calculated one from the Alexandria database"}, "ground_state": {"method": "r²SCAN", "program": "dft", "energy_above_hull_meV_per_atom": 45, "magnetic_order": "ferromagnetic"}, "notes_on_the_results": {"notes": ["An oxide or a halide without a gap is often a false metal, whose couplings can be far from the real crystal's.", "In this calculation it is a metal. The moments on Ag2 (0.11 μB) and Br (0.14 μB) count as induced, and not as spins. Induced moments are by Hirshfeld's partitioning. Divalent silver is like divalent copper, for which KCuF₃ came out over four times too warm, and it has hardly been tested here.", "All of one atom's couplings add up to: Ag1 +8.45 meV. The model fades them out between 12 and 24 Å, and each sum is of the faded ones, though the chief couplings are given whole.", "In the model this order is stable against every small turn, so no spiral, canting or other order lies lower.", "Moments this small change their size as they turn, which the model leaves out, so the temperatures may be wrong by a factor of two or more.", "The magnons are from linear spin-wave theory without anisotropy. Their stiffness is the geometric mean of three principal values that run from 75 to 460 meV Å². The higher magnons would be broadened by the electrons' spin flips. The model holds these small moments at a fixed size, so its magnons may be far off.", "The response is on a k-mesh of 480 points, with a smearing of 0.1 eV.", "A metal's distant couplings converge slowly. In our test on 142 metals of up to 16 atoms, by the force theorem, a k-mesh 1.5 times as fine, with the couplings faded out by 36 Å, changed the mean-field temperature by a median 1%. It changed those stiffnesses and magnon speeds that we would give as values by a median 3%, and one in ten by over 14%, and it reversed the order's stability against small turns in 9 of the metals.", "The remaining notes are on the crystal's structure and ground state.", "The ground state's Fermi level lies about 0.4 eV below a gap of about 2.7 eV, with 1 hole between them for every 12 atoms."]}, "run_times": {"this_property": ["r²SCAN single point (12 atoms, 64 k-points, spin-polarised, light settings): 21 s on 4 vCPUs (Intel Xeon).", "r²SCAN single point with exchange couplings (12 atoms, 480 k-points, spin-polarised): 6.0 min on 16 vCPUs (Intel Xeon).", "UppASD, classical Heisenberg Monte Carlo temperature scan with the model's ground state and spin waves (1 spin and 127 couplings per cell, supercells of some thousands of spins): 2.0 min on 2 vCPUs (AMD EPYC).", "Together these used 1.7 vCPU-hours."]}}